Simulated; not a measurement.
{"material": "CuAu(101) on TaC(001) (rock salt structure)", "family": "metal films on conducting carbides and nitrides", "design": {"metal": "CuAu(101)", "substrate": "TaC(001)"}, "interface": "CuAu(101) on TaC(001) (rock salt structure)", "metal_structure": "L1₀", "model": "A clean film on a clean face, at 0 K. It is strained to a common cell with at least six of its atoms to a layer, and never to a smaller one or a multiple of that, even where the two lattices match, so it usually meets the face at many different sites. The work of adhesion is the work to part them, or twice the metal's surface energy if that is less. The contact angle follows from it by the Young–Dupré equation.", "method": "r²SCAN+rVV10 with PAW at 450 eV, in the DFT code. The learned potential PET-MAD searched for the face's reconstruction and the film's placing, and DFT relaxed the lowest that it found, with the ceramic's lower half held and the film's outer layers rigid. There is no dipole correction. Each material's crystal and surface energy, and an insulator's band edges, were calculated once beforehand, and aren't among this design's timed runs.", "check_against_measurements": {"summary": "The work of adhesion was compared with published wetting, mostly read at second hand (Samsonov 1980, Xiao 1996, Nicholas 1998, Frage 2002, and others). Nearly all is of liquid drops, whose works were divided by 0.78, the median ratio of the liquids' measured tensions to the calculated surface energies. Only six pairs on these crystals were scored, too few for a verdict. Changes between Ag, Cu, Co and Ni on TiN were 0.89 J/m² off, against 1.68 for predicting none. The one change of substrate was 2.7 J/m² off, against a single doubtful angle for Co on ZrN, so the least change is supported only for a change of metal. On TiN and TiC, Ag, Cu, Co and Sn came out 0.5 to 1.2 J/m² too high. Pairs that reacted in the laboratory or were disputed were left out, though some are allowed here, such as Co on TiC. The angle was not scored, and the height is unchecked. Those six are all on the rock salt structure. Two that were found later, Cu on Mo₂C and Ag on Ti₂SnC, were missed by 0.1 and 0.2 J/m². The second was calculated to wet fully, so its value is just twice silver's surface energy. The other structures are unchecked, as are films of Sb, Bi and compounds.", "properties": {"work of adhesion": {"bar": "missed, with an error in a change of 1.30 J/m² where at most 0.45 was allowed, on 4 independent changes where 8 were needed", "least_change_taken_as_resolved": "1.5 J/m²"}}}, "warnings": ["The film is perfectly ordered, and none of its elements is let gather at a face. Its contact angle is only formal."], "work_of_adhesion_J_per_m2": 2.16, "work_to_part_J_per_m2": 2.16, "work_to_part_before_sides_relax_J_per_m2": 2.83, "work_to_part_by_PET_MAD_J_per_m2": 1.36, "given_back_as_sides_relax_J_per_m2": {"film": 0.4, "ceramic": 0.26}, "contact_angle_degrees": 57, "metal_surface_energy_J_per_m2": 1.41, "ceramic_surface_energy_mean_of_both_faces_J_per_m2": 2.14, "first_layer_above_highest_ceramic_atom_angstrom": 2.38, "first_layer_to_nearest_ceramic_atom": {"Au–C": {"least_angstrom": 2.26, "mean_angstrom": 2.85, "film_atoms": 3, "film_atoms_near_the_least": 1, "near_means_within_angstrom": 0.35}, "Au–Ta": {"least_angstrom": 2.87, "mean_angstrom": 2.97, "film_atoms": 3, "film_atoms_near_the_least": 3, "near_means_within_angstrom": 0.35}, "Cu–C": {"least_angstrom": 2.02, "mean_angstrom": 2.51, "film_atoms": 3, "film_atoms_near_the_least": 2, "near_means_within_angstrom": 0.35}, "Cu–Ta": {"least_angstrom": 2.72, "mean_angstrom": 2.78, "film_atoms": 3, "film_atoms_near_the_least": 3, "near_means_within_angstrom": 0.35}}, "in_the_top_angstrom_of_a_cell_of_the_bare_face": "1 C and 1 Ta", "area_angstrom2": 39.7, "film_principal_strains": [0.0437, -0.0181], "angle_as_laid_between_film_shortest_in_plane_bond_and_face_shortest_repeat_degrees": 11.3, "k_mesh": [6, 3, 1], "crystals": ["CuAu is indexed in P4/mmm, with a = 2.845 Å, c = 3.533 Å, as DFT relaxed it. It started from the Crystallography Open Database's entry 9004223, which PET-MAD relaxed first."], "structure_relaxed_by_PET_MAD": {"cell_angstrom": [[3.15, 3.15, 0.0], [-6.299, 6.299, 0.0], [0.0, 0.0, 26.912]], "elements": ["C", "C", "C", "C", "Ta", "Ta", "Ta", "Ta", "C", "C", "C", "C", "Ta", "Ta", "Ta", "Ta", "C", "C", "C", "C", "Ta", "Ta", "Ta", "Ta", "C", "C", "C", "C", "Ta", "Ta", "Ta", "Ta", "Cu", "Cu", "Cu", "Au", "Au", "Au", "Cu", "Cu", "Cu", "Au", "Au", "Au", "Cu", "Cu", "Cu", "Au", "Au", "Au", "Cu", "Cu", "Cu", "Au", "Au", "Au"], "positions_angstrom": [[-1.576, 4.724, 5.5], [-1.576, 7.873, 5.5], [1.574, 1.574, 5.5], [1.574, 4.724, 5.5], [-0.001, 6.298, 5.703], [-3.15, 6.298, 5.703], [3.149, 3.149, 5.703], [-0.001, 3.149, 5.703], [-3.15, 3.15, 7.799], [-3.15, 6.299, 7.799], [0.0, 0.0, 7.799], [-0.0, 3.15, 7.799], [-1.575, 4.724, 7.799], [-4.724, 4.724, 7.799], [1.575, 1.575, 7.799], [-1.575, 1.575, 7.799], [-1.574, 4.726, 10.066], [-4.722, 4.726, 10.053], [1.577, 1.575, 10.066], [-1.572, 1.576, 10.067], [-3.147, 3.15, 9.992], [-3.147, 6.301, 9.977], [0.001, 0.002, 9.992], [0.002, 3.152, 9.981], [0.0, 6.303, 12.349], [-3.146, 6.302, 12.257], [3.154, 3.148, 12.348], [0.002, 3.15, 12.27], [-1.561, 4.714, 12.196], [-1.572, 7.877, 12.161], [1.564, 1.587, 12.197], [1.577, 4.726, 12.178], [1.593, 4.759, 14.98], [-0.273, 6.612, 14.348], [-2.841, 9.18, 14.352], [2.127, 7.363, 15.015], [0.002, 9.459, 14.565], [-2.101, 11.591, 15.005], [3.138, 6.298, 17.144], [0.932, 8.502, 17.017], [-0.962, 10.398, 17.012], [0.418, 5.825, 17.022], [-1.586, 7.872, 16.469], [-3.635, 9.879, 17.018], [1.278, 4.445, 19.196], [-0.822, 6.544, 19.196], [-2.921, 8.644, 19.196], [1.803, 7.069, 19.196], [-0.297, 9.169, 19.196], [-2.396, 11.269, 19.196], [2.517, 5.684, 21.412], [0.418, 7.784, 21.412], [-1.682, 9.883, 21.412], [-0.107, 5.159, 21.412], [-2.207, 7.259, 21.412], [-4.307, 9.358, 21.412]]}, "structure_relaxed_by_DFT": {"cell_angstrom": [[3.15, 3.15, 0.0], [-6.299, 6.299, 0.0], [0.0, 0.0, 26.912]], "elements": ["C", "C", "C", "C", "Ta", "Ta", "Ta", "Ta", "C", "C", "C", "C", "Ta", "Ta", "Ta", "Ta", "C", "C", "C", "C", "Ta", "Ta", "Ta", "Ta", "C", "C", "C", "C", "Ta", "Ta", "Ta", "Ta", "Cu", "Cu", "Cu", "Au", "Au", "Au", "Cu", "Cu", "Cu", "Au", "Au", "Au", "Cu", "Cu", "Cu", "Au", "Au", "Au", "Cu", "Cu", "Cu", "Au", "Au", "Au"], "positions_angstrom": [[-1.576, 4.724, 5.5], [-1.576, 7.873, 5.5], [1.574, 1.574, 5.5], [1.574, 4.724, 5.5], [-0.001, 6.298, 5.703], [-3.15, 6.298, 5.703], [3.149, 3.149, 5.703], [-0.001, 3.149, 5.703], [-3.15, 3.15, 7.799], [-3.15, 6.299, 7.799], [0.0, 0.0, 7.799], [0.0, 3.15, 7.799], [-1.575, 4.724, 7.799], [-4.724, 4.724, 7.799], [1.575, 1.575, 7.799], [-1.575, 1.575, 7.799], [-1.567, 4.725, 10.054], [-4.73, 4.726, 10.052], [1.578, 1.581, 10.054], [-1.58, 1.576, 10.063], [-3.144, 3.154, 9.981], [-3.15, 6.296, 9.958], [-0.003, 0.013, 9.981], [-0.001, 3.146, 9.966], [-0.007, 6.31, 12.257], [-3.149, 6.301, 12.198], [3.158, 3.145, 12.256], [0.001, 3.153, 12.196], [-1.556, 4.71, 12.197], [-1.574, 7.878, 12.161], [1.558, 1.595, 12.197], [1.576, 4.728, 12.198], [1.596, 4.752, 14.922], [-0.225, 6.565, 14.251], [-2.89, 9.23, 14.25], [2.127, 7.36, 14.977], [0.026, 9.481, 14.455], [-2.095, 11.583, 14.976], [3.182, 6.338, 17.078], [0.948, 8.557, 16.932], [-0.899, 10.404, 16.932], [0.423, 5.862, 16.924], [-1.552, 7.903, 16.288], [-3.594, 9.879, 16.924], [1.244, 4.401, 19.086], [-0.856, 6.501, 19.086], [-2.955, 8.601, 19.086], [1.769, 7.026, 19.086], [-0.331, 9.126, 19.086], [-2.43, 11.226, 19.086], [2.483, 5.641, 21.302], [0.384, 7.74, 21.302], [-1.716, 9.84, 21.302], [-0.141, 5.116, 21.302], [-2.241, 7.216, 21.302], [-4.341, 9.315, 21.302]]}, "run_times": ["search of a film's placings with PET-MAD (56 atoms): 31 s on 16 vCPUs (Intel Xeon).", "r²SCAN+rVV10 relaxation of a slab, 5 runs (24 to 56 atoms): 40 to 218 s each on 16 vCPUs (AMD EPYC)."]}